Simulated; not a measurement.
{"formula": "Mn6FeIr", "space_group": "P4/mmm", "property": "orbital make-up of the electronic states", "method": {"name": "r²SCAN, with Löwdin's projections of the states", "program": "our DFT code", "known_error": "In our tests on 61 crystals, our DFT code and VASP agreed within 0.05 eV on a centre and 1 point on a share nine times in ten, but another choice of orbitals often changes a share by 10 to 60% of itself, and typically moves a centre by 0.1 eV, or by 0.3 for an early metal's d and 0.7 for a metal's p."}, "notes": ["Our DFT code projects the states on free atoms' orbitals, made orthogonal by Löwdin's method, and our own script averages over energy, so counts and shares are approximate.", "A shell's centre is the mean energy of the middle 80% of its filled states, over all its element's atoms, and its marks are the means around their 10% and 90% points. Its count includes its share of the bonds, so a formally empty shell has one too.", "Energies are from the Fermi level, and states are counted down to −12 eV. A shell may have gaps between its marks, so its centre is a mean and needn't be a level. Weight in a distant band can pull a mark far out, and the centre too.", "Densities of states are of both spins, and are converged to about 5%, except beside narrow peaks and in dips. Those at the Fermi level are averaged over about 0.1 eV, so beside a steep edge they take in its tail.", "The rest of the states lies in shells that aren't named, such as most elements' outer s, or in no orbital, as between the atoms. Most metals' empty p shells aren't projected on, so their neighbours' counts and shares take in part of that weight.", "These states are calculated without spin–orbit coupling, which would split Ir 5d.", "The remaining notes are on the crystal's structure and ground state.", "r²SCAN puts the magnetic metals Cr, Fe and Co too low in energy beside many of their compounds, so one that has been made can seem unstable, most of all where that element is among its competing phases.", "A non-collinear magnetic order, of which none was calculated, may be lower.", "r²SCAN can give a metal moments that are too large, or that the real one lacks, and can choose the wrong order.", "r²SCAN's large moments on Mn made several metals' volumes over 5% too large in our tests."], "caution": "The crystal's structure or ground state is in some doubt; see the notes after the results.", "structure": {"cell": {"a": 5.316, "c": 3.861}, "sites": [["Mn", "2e", 0, 0.5, 0.5], ["Mn", "4j", 0.2502, 0.2502, 0], ["Fe", "1b", 0, 0, 0.5], ["Ir", "1d", 0.5, 0.5, 0.5]], "relaxed_in": "r²SCAN", "starting_structure": "a calculated one from the Alexandria database"}, "values": {"filled_shells": {"Mn 3d": {"electrons_per_atom": 5.6, "centre_eV": -3.25, "lower_mark_eV": -4.9, "upper_mark_eV": -1.2}, "Fe 3d": {"electrons_per_atom": 6.8, "centre_eV": -2.44, "lower_mark_eV": -4.4, "upper_mark_eV": -0.8}, "Ir 5d": {"electrons_per_atom": 8.2, "centre_eV": -3.39, "lower_mark_eV": -5.3, "upper_mark_eV": -1.4}}, "states_at_the_fermi_level_per_eV_per_atom": 0.41, "mean_states_per_eV_per_atom_in_ranges_from_the_fermi_level": {"−1.5 to 0 eV": 0.76, "−0.3 to 0 eV": 0.37, "0 to 0.3 eV": 0.52, "0 to 1.5 eV": 1.09}, "shares_at_the_fermi_level_percent": {"Mn 3d": 65, "Fe 3d": 12, "Ir 5d": 6, "the rest": 17}, "states_at_the_fermi_level_per_eV_per_atom_of_its_element": {"Mn 3d": 0.36, "Fe 3d": 0.4, "Ir 5d": 0.2}}, "ground_state": {"method": "r²SCAN", "program": "our DFT code", "energy_above_hull_meV_per_atom": 23, "magnetic_order": "ferrimagnetic"}, "notes_on_the_results": {"notes": ["Within 1.5 eV of the Fermi level the density of states, per eV and atom and averaged over about 0.1 eV, is highest (1.57) at +0.85 eV. Within 1.5 eV of the Fermi level it is lowest (0.35) at −0.20 eV.", "The remaining notes are on the crystal's structure and ground state.", "In its magnetic order, a distortion strains the crystal by up to 2.6% and shifts atoms by up to 0.03 Å, which is averaged out in the structure that is given."]}, "run_times": {"this_property": ["Our DFT code, r²SCAN single point with density of states (8 atoms, 441 k-points, 2,873-point k-mesh for the density of states, spin-polarised): 41 s on 16 vCPUs (AMD EPYC)."]}}